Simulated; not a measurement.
{"formula": "YHfAu4", "space_group": "P4/mmm", "property": "surface energy and work function", "of": {"face": "(1 0 0)", "termination": "half a plane of YAu2, with HfAu2 at 1.81 Å beneath it as cut"}, "method": {"name": "r²SCAN on a slab", "program": "dft", "known_error": "In our r²SCAN tests, work functions were 0.2 eV too low on average and up to 0.7 (37 faces of 16 crystals), and five elements' mean surface energies within 21% of measurement; compounds' are untested."}, "notes": ["The surface stress is rough: in our test on one face of a metal, it went from 0.8 to 1.9 N/m with the mesh and the thickness.", "The cut leaves half of one plane on each side, and a face that ends in a whole plane can have very different values.", "The slab is bare and stoichiometric. A learned potential (PET-OMat) chose its cut and starting positions, from which r²SCAN relaxed it. A reconstruction may have been missed, and no other thickness was tried.", "The values leave out spin–orbit coupling."], "structure": {"cell": {"a": 3.623, "c": 8.908}, "sites": [["Y", "1a", 0, 0, 0], ["Hf", "1d", 0.5, 0.5, 0.5], ["Au", "2g", 0, 0, 0.341], ["Au", "2h", 0.5, 0.5, 0.1762]], "relaxed_in": "r²SCAN", "starting_structure": "a calculated one from the Open Quantum Materials Database", "slab": {"atoms": 48, "thickness_A": 14.5, "surface_cell": {"a": 7.25, "b": 9.62, "gamma": 67.9}}}, "values": {"surface_energy_J_per_m2": 1.64, "work_function_eV": 3.47, "tensile_surface_stress_averaged_over_directions_N_per_m": 1.5, "outer_atoms_move_out_from_slab_middle_A": {"Y": -0.07, "Au": -0.33}}, "ground_state": {"method": "r²SCAN", "program": "dft", "energy_above_hull_meV_per_atom": 3, "magnetic_order": "none"}, "notes_on_the_results": {"notes": ["The cut breaks 15.5 Au–Au (2.83 to 2.95 Å), 12.4 Hf–Au (2.93 Å), 12.4 Y–Au (3.00 Å), 6.2 Y–Y (3.62 Å) and 3.1 Hf–Hf (3.62 Å) bonds per nm², for the two new faces together.", "Another cut of this face gives 1.76 J/m², as the mean of its two sides.", "Another cut of this face gives 1.6 J/m²."]}, "run_times": {"this_property": ["The learned potential PET-OMat, first guess at the structure, which DFT may not use (6 atoms): 10 s on 4 vCPUs (AMD EPYC).", "The learned potential PET-OMat, screening and relaxations of candidate slabs, 3 runs (at most 112 atoms): from 29 s (1 face) to 3.4 min (14 faces) on 16 vCPUs (AMD EPYC), summing to 4.7 min.", "r²SCAN relaxation in a fixed cell, 6 runs (cell with vacuum): from 16 s (12 atoms, 100 k-points, 4 steps) to 97 s (48 atoms, 25 k-points, 5 steps) on 16 vCPUs, summing to 4.6 min.", "r²SCAN single point, 8 runs: from 25 s (12 atoms, 960 k-points) to 2.3 min (48 atoms, 56 k-points, cell with vacuum) on 16 vCPUs, summing to 7.9 min.", "r²SCAN single point, 4 runs: from 30 s (6 atoms, 1,800 k-points) to 83 s (6 atoms, 2,002 k-points) on 4 vCPUs (Intel Xeon), summing to 3.9 min.", "Together these used 4.9 vCPU-hours.", "These runs were for 6 cuts of its faces together."]}}